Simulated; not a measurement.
{"film": "amorphous Ga–Zn oxide (Ga:Zn = 1:2)", "defect": "one added H", "method": "Plane-wave PAW DFT in VASP 6.6.1, with the potentials In_d, Ga_d_GW, Zn, O and H, at 450 eV, in a periodic amorphous cell of about 72 metal atoms, made self-consistent at the one k-point (¼, ¼, ¼). Each run begins with a rough one in PBEsol, which in a charged cell gives a BRMIX warning, as it starts from neutral atoms. Every run is a single point at a structure that r²SCAN relaxed in our DFT code, in a cell that a learned potential had quenched. A defect's structure is a minimum from a search about one site. It needn't be the lowest there, nor its charge the stable one. The cell has one defect for about 100 O, and a uniform background cancels any charge. Its O are matched to the perfect film's by the least movement, which also names any vacant site, and a distance from the defect is from the nearest of that site and its H. r²SCAN and LAK are meta-GGAs, and HSE06 is a screened hybrid. A quadrupole coupling, as NMR sees it, is C_Q = eQV_zz/h, where V_zz is the largest principal value in size of the electric field gradient at the nucleus, with the atoms at rest and no spin. η is that tensor's asymmetry, from 0 to 1, and near 1 the sign of C_Q means little. Q is 2.85783 for ²H, −25.58 for ¹⁷O, 772 for ¹¹⁵In, 107 for ⁷¹Ga and 122 for ⁶⁷Zn, in mb (Pyykkö, Mol. Phys. 116, 1328, 2018), the last good to 8%. The cores are frozen, so their polarisation is left out. The atoms described are any H, any hydroxyl's O, the nearest metal to any H on metal and, where electrons are trapped, the nearby metal or pair of metals whose spheres gain most s electrons in r²SCAN. Beside an H, those must also match the metals that hold the electrons in our DFT code. If that leaves no O or no metal, the most changed one is added, which is that within 4 Å whose 1s level the defect moves most, up or down. In, Ga and Zn count as bonded to O within 2.65, 2.35 and 2.5 Å, and to H within 2.45, 2.2 and 2.25, and H to O within 1.3.", "film's_making": "The film is modelled by 7 cubic, periodic and stoichiometric cells of 156 atoms, with no surface and no hydrogen of their own. A learned potential cooled each from a melt, at 30 K/ps from 1,900 to 700 K, at no pressure. Most compositions were cooled more slowly, but those like this one then tend to crystallise. 1 more of this film's cells was dropped for beginning to crystallise. r²SCAN relaxed the cells to zero pressure, though a cube keeps a shear stress of about 1 GPa, and aged them: it put a vacancy (neutral, and +2) or a proton at each O, or a hydride beside each metal atom, relaxed, undid that and relaxed again, and kept any form that was over 0.04 eV lower with no O–O or metal–metal bond. A wider search can still find lower ones. A sputtered or ALD film isn't made so, and its structure may differ.", "known_errors": "Against PySCF's r²SCAN with all electrons in 11 small molecules, the gradients at In, Ga and Zn were on average 10 to 12% too small with the usual potentials, and 2 to 4% with semicore ones, which free the next s and p shells. With either they were about 4% too small at O, and 3% too large at H. In four cells of amorphous InGaZnO₄, semicore potentials raised In's by 10%, Ga's by 9% and Zn's by 4%. No value here is corrected for that. In five defects' cells with the usual potentials, a cutoff of 600 eV or four k-points moved an element's in r²SCAN by under 1% on average. No larger cell was tried, and no second code has repeated a film.", "lab_check": "Against seven measured couplings of Zn, Ga and O in crystalline oxides and hydroxides, r²SCAN's median miss was 20%, which misses our bar of 15%, LAK's 20% and HSE06's 18%. r²SCAN's were 20 to 26% too small at three Ga, 43% at the one Zn, and up to 17% too large at three O. With semicore potentials, which we tried afterwards, its median miss was 18%. We found none at In or H, or in a film.", "series": "Quadrupole couplings: added H atoms in amorphous Ga–Zn oxide (Ga:Zn = 1:2)", "cell": {"name": "cell 5, site 113", "atoms_with_no_defect": "Ga24 Zn48 O84", "side_Å": 12.67, "film's_density_g/cm³": 5.14}, "charge": "+1", "hydrogen_is": "a hydroxyl", "atoms_within_4_Å_of_the_defect_or_described_below,_by_their_numbers_in_this_cell,_xyz_in_Å": "H 156: 0.00 0.00 0.00; O 105: 0.17 -0.80 0.62; O 113: -0.33 1.33 -0.66; Ga 14: 0.92 0.32 1.98; Ga 22: -0.84 0.59 -2.22; Zn 56: -1.78 -1.79 -0.04; O 129: 2.08 1.30 0.96; Zn 31: 1.17 -2.41 -0.02; O 114: -2.23 -0.57 -1.65; O 134: -0.50 1.45 2.40; Zn 44: 1.35 2.42 -0.70; Zn 32: -1.13 2.56 0.65; Zn 64: 3.05 0.12 -0.37; O 154: 0.34 -0.46 -3.14; O 142: -2.37 -1.35 1.76; O 82: -0.56 -3.19 -0.76; O 72: 2.76 -1.75 -0.80; O 98: 2.63 1.45 -1.79; Zn 28: -2.11 0.43 2.88; O 75: 1.49 -0.90 3.25; O 80: 0.37 3.82 0.18", "nuclei": [{"nucleus": "²H of atom 156", "is": "a hydroxyl's H", "neighbours_(and_how_many_O_each_metal_has)": "nearest O at 1.025 and 1.52 Å; its O has Ga at 1.92 Å (4 O), Zn at 2.01 Å (4 O), Zn at 2.28 Å (5 O)", "C_Q_MHz": {"r²SCAN": 0.144, "LAK": 0.139, "HSE06": 0.143}, "η": {"r²SCAN": 0.17, "LAK": 0.19, "HSE06": 0.17}}, {"nucleus": "¹⁷O of atom 105", "is": "a hydroxyl's O", "neighbours_(and_how_many_O_each_metal_has)": "Ga at 1.92 Å (4 O), Zn at 2.01 Å (4 O), Zn at 2.28 Å (5 O); H at 1.025 Å", "from_the_defect_Å": 1.02, "in_the_perfect_film": "Ga at 1.80 Å (4 O), Zn at 1.91 Å (4 O), Zn at 1.92 Å (4 O)", "moved_from_there_Å": 0.28, "in_the_perfect_film_in_r²SCAN": {"C_Q_MHz": 4.44, "η": 0.86}, "C_Q_MHz": {"r²SCAN": 4.47, "LAK": 4.44, "HSE06": 4.58}, "η": {"r²SCAN": 0.6, "LAK": 0.75, "HSE06": 0.57}}, {"nucleus": "⁷¹Ga of atom 14", "is": "the most changed metal within 4 Å", "neighbours": "O at 1.83, 1.85, 1.87 and 1.92 Å; nearest metal Ga at 3.13 Å", "from_the_defect_Å": 2.21, "in_the_perfect_film": "O at 1.80, 1.84, 1.88 and 1.90 Å; nearest metal Zn at 3.11 Å", "moved_from_there_Å": 0.16, "in_the_perfect_film_in_r²SCAN": {"C_Q_MHz": -10.6, "η": 0.77}, "C_Q_MHz": {"r²SCAN": 17.1, "LAK": 17.4, "HSE06": 17.9}, "η": {"r²SCAN": 0.59, "LAK": 0.58, "HSE06": 0.6}}], "other_atoms_within_4_Å": {"columns": "the atom (and its neighbours), its distance from the defect in Å, C_Q in MHz in the perfect film in r²SCAN, the same here in r²SCAN, LAK and HSE06, and η here in r²SCAN", "rows": ["O 113 (GaZn2) 1.52 -4.89 -3.86 -3.65 -4.00 0.24", "Ga 22 (4 O) 2.45 -21.1 18.3 18.3 19.2 0.57", "Zn 56 (5 O, was 4 O) 2.53 18.6 -19.8 -20.3 -20.4 0.66", "O 129 (GaZn3) 2.64 -2.69 -3.15 -3.02 -3.27 0.40", "Zn 31 (4 O) 2.68 24.9 -23.2 -23.4 -24.2 0.98", "O 114 (Ga2Zn2) 2.83 2.46 2.24 2.08 2.38 0.63", "O 134 (GaZn3) 2.85 1.88 1.80 1.70 -1.94 0.99", "Zn 44 (4 O) 2.86 -23.3 -27.8 -28.1 -29.4 0.27", "Zn 32 (4 O) 2.87 -28.2 -24.1 -24.5 -25.0 0.73", "Zn 64 (4 O) 3.08 20.8 21.5 22.1 21.9 0.39", "O 154 (GaZn2) 3.19 4.09 4.08 3.79 4.25 0.36", "O 142 (GaZn3) 3.24 -3.63 -3.58 -3.46 -3.71 0.60", "O 82 (GaZn3) 3.33 -2.82 -2.95 -2.80 -3.09 0.36", "O 72 (GaZn3) 3.37 -1.04 -0.92 -0.85 -0.93 0.58", "O 98 (Zn4) 3.49 -1.28 -1.33 -1.31 -1.33 0.95", "Zn 28 (4 O) 3.60 25.5 26.8 27.4 27.3 0.28", "O 75 (Ga2Zn) 3.69 4.19 4.56 4.23 4.77 0.64", "O 80 (GaZn3) 3.84 -2.06 -2.17 -1.97 -2.33 0.73"]}, "run_times": ["r²SCAN ground state, with core levels and field gradients, in VASP, 2 runs (156 to 157 atoms): 554 to 606 s each on 16 vCPUs (AMD EPYC).", "LAK ground state, with core levels and field gradients, in VASP (157 atoms): 573 s on 16 vCPUs (AMD EPYC).", "HSE06 ground state, with core levels and field gradients, in VASP (157 atoms): 2,375 s on 16 vCPUs (Intel Xeon)."]}